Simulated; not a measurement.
{"formula": "LiTaF6", "space_group": "R-3", "property": "point defect", "of": {"defect": "interstitial H"}, "method": {"name": "r²SCAN supercell at one k-point, searched from several starting structures in PBEsol, corrected for its size, and set against HSE06's band edges", "program": "VASP 6.6.1, with our DFT code for the band edges and the permittivity, and pydefect 0.10.1 for the correction", "known_error": "Hydrogen's levels were 0.07 eV from measured ones on average in eight semiconductors, though in wide gaps it came out deep where a shallow state is also seen; formation energies were 0.5 eV off for Schottky and Frenkel pairs, nearly all in halides, and a like calculation of neutral oxygen vacancies was 0.8 eV off."}, "notes": ["Charges from +1 to −1 were calculated, in a supercell of 64 atoms whose images lie 10.4 Å apart. There, at one mean-value k-point, away from Γ, VASP relaxed ten defect structures with PBEsol, and then, with r²SCAN, the best at each charge that the defect held. A relaxation stops, often at its first step in the second functional, once it is predicted to gain under 4 meV more in the first or 8 meV in the second, and that gain is counted. One that runs out of steps may have up to 50 meV left. The size correction (after Kumagai and Oba) uses a static permittivity of 6.0 to 6.3 by axis.", "Only its likeliest places were calculated, so a lower one may have been missed. Only the nearest neighbours are listed, so longer bonds may be left out. HSE06 often makes so wide a gap too narrow, by a few tenths of an eV or, in the widest, by over 2 eV, so levels may lie further from one edge or both than is given, and one just inside the true gap may be missed. The edges' error also passes into the formation energies of charged states, and of those with a shallow or localised carrier.", "The remaining notes are on the crystal's structure and ground state.", "The gap of a halide in r²SCAN is typically 25 to 35% too narrow, by our tests.", "With spin–orbit coupling a gap in r²SCAN is usually too narrow, so it needn't be nearer the real one than the gap without."], "values": {"host_band_gap_eV": 8.61, "stable_charges": [1, -1], "transition_levels": [{"charges": "+1/-1", "above_valence_band_eV": 6.59, "below_conduction_band_eV": 2.02}], "formation_energy_with_fermi_level_at_valence_band_top_eV": {"+1": -3.98, "0": 3.26, "-1": 9.21}, "formation_energy_with_fermi_level_in_mid_gap_eV": 0.33, "growth_for_these_energies": {"favours_the_defect": "most", "chemical_potentials_from_elements_at_0_K_eV": {"H": -0.71}, "in_equilibrium_with": ["H₂ gas at 1000 K and 1 bar"]}}, "structure": {"cell": {"a": 5.205, "c": 13.618}, "sites": [["Li", "3a", 0, 0, 0], ["Ta", "3b", 0, 0, 0.5], ["F", "18f", 0.0088, 0.4023, 0.2475]], "relaxed_in": "r²SCAN", "starting_structure": "a calculated one from the Materials Project"}, "ground_state": {"method": "r²SCAN", "program": "our DFT code", "energy_above_hull_meV_per_atom": 0, "magnetic_order": "none"}, "notes_on_the_results": {"notes": ["Aligned by the mean electrostatic potential, HSE06's valence-band top lies 1.07 eV below r²SCAN's, and its conduction-band bottom 0.47 eV above r²SCAN's, whose gap is 7.08 eV with the supercell's settings. These values leave out spin–orbit coupling, which narrows the ground state's gap by 0.15 eV. Unless it is said below, a deep level stays put while those edges move, so its depth changes by that edge's shift.", "The level (+1/−1) takes more than one electron at once (negative U), and there the charge 0 lies 0.64 eV higher.", "At a charge of +1, it has 2 F at 1.15 Å. At a charge of −1, it has 1 Ta at 1.75 Å.", "H₂ is taken as no richer than at 1000 K and 1 bar, and all else is at 0 K. Steam and hydrogen's other gaseous compounds are counted only as solids at 0 K, so in a crystal that hydrogen reduces easily the true formation energy is higher. With the Fermi level less than 3.98 eV above the valence-band top its energy is below zero, so it would form until it had pushed the Fermi level back."]}, "run_times": {"this_property": ["Our DFT code, r²SCAN single point (8 atoms, 98 k-points): 5 s on 4 vCPUs (AMD EPYC).", "Our DFT code, HSE06 single point with band energies (8 atoms, 4×4×4 k-mesh, bands at 1 k-point): 12 s on 16 vCPUs (AMD EPYC).", "Our DFT code, r²SCAN single point with band energies (8 atoms, 6×6×6 k-mesh, bands at 4 k-points): 6 s on 4 vCPUs (AMD EPYC).", "Our DFT code, r²SCAN DFPT Γ-point phonons, permittivity and Born charges with their ground state (8 atoms, 98 k-points, further k-points of its own for the field's response): 13 s on 16 vCPUs (AMD EPYC).", "pydefect, finite-size charge corrections, 10 runs: 2 to 3 s each on 4 vCPUs (AMD EPYC), summing to 28 s.", "Its runs, timed or not, include those on the perfect crystal, and any on an element, but not those behind its hull of competing phases."]}}